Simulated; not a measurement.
{"formula": "MnPt12In3", "space_group": "P4/mmm", "property": "Bader charges", "method": {"name": "r²SCAN, with Bader's analysis of the density", "program": "our DFT code", "known_error": "In our tests on over 100 crystals, our DFT code's and VASP's mean charges of an element differed by 0.01 e in the median, and by about 0.3 e at most, in perchlorates, where our DFT code's match a calculation with all the electrons."}, "notes": ["Sites are numbered by element in the order of the structure's list, and are given only where an element's atoms differ by 0.05 e or more.", "A Bader charge is not an oxidation state: in a salt it's usually smaller, and in an alloy it also counts how the atoms share the space.", "Our own script averages the atoms' charges, and gives any maximum of the density on a bond between two like atoms of a non-metal or metalloid to those atoms.", "Electrons between the atoms, as in an electride, count as an atom's unless the density has a maximum there.", "The values leave out spin–orbit coupling.", "The remaining notes are on the crystal's structure and ground state.", "r²SCAN can give a metal moments that are too large, or that the real one lacks, and can choose the wrong order."], "caution": "The crystal's structure or ground state is in some doubt; see the notes after the results.", "values": {"mean_charges_e": {"Mn": 1.13, "Pt": -0.38, "In": 1.15}, "charges_of_unlike_sites_e": {"Pt1": -0.32, "Pt2": -0.39, "Pt3": -0.4, "Pt4": -0.38, "Pt5": -0.38}, "mean_basin_volumes_Å3": {"Mn": 9.7, "Pt": 17.2, "In": 12.7}}, "structure": {"cell": {"a": 3.991, "c": 15.943}, "sites": [["Mn", "1a", 0, 0, 0], ["Pt", "1c", 0.5, 0.5, 0], ["Pt", "1d", 0.5, 0.5, 0.5], ["Pt", "2h", 0.5, 0.5, 0.2463], ["Pt", "4i", 0, 0.5, 0.1192], ["Pt", "4i", 0, 0.5, 0.3731], ["In", "1b", 0, 0, 0.5], ["In", "2g", 0, 0, 0.2468]], "relaxed_in": "r²SCAN", "starting_structure": "a calculated one from the Alexandria database"}, "ground_state": {"method": "r²SCAN", "program": "our DFT code", "energy_above_hull_meV_per_atom": 6, "magnetic_order": "ferromagnetic", "kind_of_order_is_decided_in_this_method": false}, "notes_on_the_results": {"notes": ["The remaining notes are on the crystal's structure and ground state.", "The magnetic order is undecided, since the lowest states are too close to rank with confidence."]}, "run_times": {"this_property": ["Our DFT code, r²SCAN single point with Bader charges (16 atoms, 1,152 k-points, spin-polarised): 2.1 min on 16 vCPUs (AMD EPYC)."]}}